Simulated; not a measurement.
{"formula": "Ba2Sr3CaS6", "space_group": "C2/m", "property": "band gap under pressure", "method": {"name": "r²SCAN+rVV10, from cells of slightly less and more volume with the shape and atoms relaxed, at 0 K", "program": "dft", "known_error": "In our tests of r²SCAN on nine mostly stiff crystals without moments, the gap's dE/d ln V was on average 1.0 eV from the measured one and its dE/dP 7 meV per GPa, though a soft crystal's error per GPa can be many times that."}, "notes": ["The remaining notes are on the crystal's structure and ground state.", "The gap in r²SCAN+rVV10 is typically 20 to 30% too narrow, by our tests."], "values": {"gap_slope_with_pressure_meV_per_GPa": -37.3, "gap_slope_with_log_volume_eV": 1.94, "least_direct_gap_slope_with_log_volume_eV": 2.1, "hydrostatic_bulk_modulus_GPa": 52.0}, "structure": {"cell": {"a": 7.473, "b": 12.942, "c": 7.46, "beta": 109.53}, "sites": [["Ba", "4g", 0, 0.1667, 0], ["Sr", "2c", 0, 0, 0.5], ["Sr", "4h", 0, 0.3332, 0.5], ["Ca", "2b", 0, 0.5, 0], ["S", "4i", 0.2681, 0, 0.2525], ["S", "8j", 0.2442, 0.3412, 0.2561]], "relaxed_in": "r²SCAN+rVV10", "starting_structure": "a calculated one from the Alexandria database"}, "ground_state": {"method": "r²SCAN+rVV10", "program": "dft", "energy_above_hull_meV_per_atom": 36, "band_gap_eV": 2.68, "magnetic_order": "none"}, "notes_on_the_results": {"notes": ["With 2% less and more volume (steps of 0.02 in ln V), and the shape and atoms relaxed, the pressure changes by +1.08 and −1.00 GPa, which is a bulk modulus of 52.0 GPa. Each 1% of volume changes a by 0.33%, b by 0.34% and c by 0.33%, and the angles too.", "The r²SCAN+rVV10 gap changes by −40 meV when squeezed and by +37 meV when stretched, so dE/d ln V is 1.94 eV and dE/dP is −37.3 meV per GPa.", "The least direct gap changes by −44 meV when squeezed and by +40 meV when stretched, so its dE/d ln V is 2.10 eV and its dE/dP is −40.4 meV per GPa."]}, "run_times": {"this_property": ["r²SCAN+rVV10 relaxation in a fixed cell, 7 runs (12 atoms, 5×5×5 k-mesh): from 9 s (1 step) to 17 s (3 steps) on 16 vCPUs (AMD EPYC), summing to 98 s.", "r²SCAN+rVV10 single point with band energies, 3 runs (12 atoms, 3×3×3 k-mesh, bands at 25 k-points): 16 s each on 4 vCPUs (AMD EPYC), summing to 48 s.", "Together these used 29 vCPU-minutes."]}}